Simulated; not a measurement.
{"title": "Cd dissolved in Hf", "series": ["Cd in elemental metals, on the host's site", "Guests in Hf, on the host's site"], "method": "Plane-wave PAW DFT in our DFT code, in a neutral periodic cell of the ideal crystal, of fixed size, at 0 K, with no zero-point energy or spin–orbit coupling. The learned potential PET-MAD-S 1.6 proposed starting structures, and gives none of the values. r²SCAN relaxed them with quicker settings: a 2×2×2 k-mesh, a smearing of 0.2 eV, coarser grids, larger cores for a host's late metals, and plane waves that fade out around 390 eV. r²SCAN's energies are single points at those structures, on a 5×5×5 mesh (interpolated from a coarser one) with that cutoff at 390 eV and a search for lower electronic and magnetic states, and are extrapolated from a smearing of 0.1 eV to none. PBEsol, RPBE and optB86b-vdW gave single points on the coarse mesh, with spin only where r²SCAN has moments and with those structures stretched to each one's own lattice, and take r²SCAN's correction for the mesh.", "definitions": "A solution energy is that of putting one guest atom in the crystal, and is positive where that costs energy. The guest comes from hexagonal close-packed Cd. A removed host atom joins the host. A relaxation volume is by how much the defect would swell the crystal at a fixed shape (which the bulk modulus also assumes), from the cell's pressure. The strain energy is roughly what that swelling would take off the solution energy, and hasn't been taken off. A route's highest saddle includes the making of any vacancy, and so is its activation energy in equilibrium, along its easiest direction. Routes and sites that aren't listed aren't compared, and may be lower.", "known_errors": "These solution energies haven't been checked against measurements. In metals, solutes' activation energies by vacancies were on average 6% off the measured ones, and their differences 74%. That misses our mark for the differences. In tests, a final mesh 1.6 times as dense moved 9 solution energies by 0.03 eV on average (0.9% of their size, and 0.06 eV at most). Cells of twice the size moved 15 solution energies by 0.05 eV on average (1.4% of their size, and 0.19 eV at most). VASP in our DFT code's place moved 9 solution energies by 0.01 eV on average (0.3% of their size, and 0.03 eV at most).", "host": {"name": "Hf", "structure": "hexagonal close-packed", "space_group": "P6_3/mmc (194)", "r²SCAN lattice constants, Å": [3.199, 3.199, 5.047], "r²SCAN bulk modulus, GPa": 110, "supercell": "96 sites, at least 12.79 Å from their images"}, "sites": {"on the Hf site": {"solution energy, eV": {"r²SCAN": 0.12, "PBEsol": 0.04, "RPBE": 0.18, "optB86b-vdW": 0.09}, "agreement": "r²SCAN, PBEsol, RPBE and optB86b-vdW put it from 0.04 to 0.18 eV, a spread of 117% of r²SCAN's value.", "in r²SCAN": {"guest's nearest atoms' distances, Å": {"Hf": [3.13, 3.13, 3.13, 3.13, 3.13, 3.13, 3.18, 3.18, 3.19, 3.19, 3.19, 3.19]}, "guest's moment, μB": 0.0, "relaxation volume, Å³": -2.3, "those distances in the perfect crystal, Å": {"Hf": [3.13, 3.13, 3.13, 3.13, 3.13, 3.13, 3.2, 3.2, 3.2, 3.2, 3.2, 3.2]}, "guest's distance from the site, Å": 0.0, "largest move of a host atom, Å": 0.05, "strain energy of the fixed cell, eV": 0.0, "atoms around the guest (x y z from it, Å)": "Hf -1.60 -0.92 -2.52; Hf 0.00 1.85 -2.52; Hf 0.00 1.85 2.53; Hf -1.60 -0.92 2.53; Hf 1.60 -0.93 -2.53; Hf 1.60 -0.92 2.53; Hf 3.18 0.03 0.00; Hf 1.56 -2.77 0.00; Hf -1.57 -2.77 0.00; Hf 1.62 2.75 0.00; Hf -3.19 0.03 0.00; Hf -1.63 2.75 0.00"}}}, "compared": {"each route's highest saddle over the guest on its lowest site, eV": {"by vacancies": {"r²SCAN": 3.47, "PBEsol": 3.24, "RPBE": 3.03, "optB86b-vdW": 3.15}}}, "run_times": ["r²SCAN relaxation of the perfect supercell, in our DFT code (96 atoms): 105 s on 16 vCPUs (AMD EPYC).", "r²SCAN single points at the full cutoff, on the fine mesh with a search for lower electronic states, and on the coarse mesh, in our DFT code (96 atoms): 1,167 s on 32 vCPUs (AMD EPYC).", "single points in PBEsol, RPBE, optB86b-vdW, in our DFT code (96 atoms): 333 s on 8 vCPUs (AMD EPYC).", "relaxations of a reference crystal or molecule in each functional, in our DFT code, 4 runs (2 atoms): 8 to 20 s each on 8 vCPUs (AMD EPYC, AMD EPYC 9755, Intel Xeon 6975P-C).", "a search for single sites' forms with the learned potential PET-MAD-S 1.6, which only proposes structures (96 atoms): 38 s on 4 vCPUs (Intel Xeon).", "r²SCAN relaxations of one site, in our DFT code (96 atoms): 364 s on 8 vCPUs (AMD EPYC 9755).", "r²SCAN single points at the full cutoff, on the fine mesh with a search for lower electronic states, and on the coarse mesh, in our DFT code (96 atoms): 58 s on one H100.", "single points in PBEsol, RPBE, optB86b-vdW, in our DFT code (96 atoms): 16 s on one H100."]}